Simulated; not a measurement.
{"series": "Knocking O, kicked with any ligands of its own, off bare W(110), along the normal, after a modification (added O)", "what_changes": "the coverage, and with it the site", "about": "These values are gathered from the members' own records, and the series may have further members that aren't given here. A pair of members is compared in the methods that have both. The methods disagree on it if two put it in opposite orders, each by more than any stated margin, and it's otherwise too close to tell if one is within that margin. Signs are counted likewise. A percentage is null where the mean size is within the margin. Agreement between methods doesn't show that they're right.", "quantities": [{"quantity": "the least kick that takes it off, in eV", "methods_and_checks": ["Molecular dynamics in r²SCAN in VASP, on few k-points, with each threshold found to within 3%. Where surfaces are compared, each has one site, chosen for its few bonds to the host, and beside a foreign atom if any is. It needn't be the easiest site. A group's atoms all get the same velocity, and the threshold for a recoil of just one of them could be quite different. A sample was searched again in other functionals. Three thresholds in r²SCAN were checked against electron-beam damage. A threshold's largest part is the energy to free an atom, which was checked by 24 elements' cohesive energies, without zero-point or spin–orbit terms. In r²SCAN those are a mean of 0.36 eV (6%) off, and the differences between elements 0.51 eV (25%), of which 94% have the right sign. The three thresholds meet the marks that were set beforehand, but those differences miss theirs, of 20%, so a comparison between elemental solids is rough."], "members": [{"member": "1 in the cell, or 1.2 per nm²: O from atom 60, with 3 bonds to W", "r²SCAN": 7.45}, {"member": "3 in the cell, or 3.5 per nm²: O from atom 60, with 3 bonds to W", "r²SCAN": 7.59}, {"member": "4 in the cell, or 4.7 per nm²: O from atom 60, with 3 bonds to W", "r²SCAN": 7.57}, {"member": "6 in the cell, or 7.1 per nm²: O from atom 60, with 3 bonds to W", "r²SCAN": 7.54}, {"member": "9 in the cell, or 10.6 per nm²: O from atom 60, with 3 bonds to W", "r²SCAN": 7.29}, {"member": "12 in the cell, or 14.2 per nm²: O from atom 60, with 3 bonds to W", "r²SCAN": 7.03}, {"member": "18 in the cell, or 21.2 per nm²: O from atom 77, with 1 bond to W", "r²SCAN": 8.94}, {"member": "24 in the cell, or 28.3 per nm²: O from atom 73, with 1 bond to W", "note": "After a weaker kick it comes back while moving fast sideways, and might then bounce off. Its own record lists doubts.", "r²SCAN": 9.21}]}, {"quantity": "the frozen removal energy, in eV", "methods_and_checks": ["In VASP, on few k-points. The energy to take the kicked atoms far away with every atom frozen, theirs and the slab's, as single points on the r²SCAN structure. The slab and the free atoms are each neutral, and each the lowest that a few starting spins led to. The other methods start from r²SCAN's electronic states, and only rVV10 has long-range dispersion. Nothing relaxes, so it's more than a desorption energy. It can't be measured."], "members": [{"member": "1 in the cell, or 1.2 per nm²: O from atom 60, with 3 bonds to W", "r²SCAN": 7.34, "r²SCAN+rVV10": 7.44, "PBEsol": 7.91, "RPBE": 6.82}, {"member": "3 in the cell, or 3.5 per nm²: O from atom 60, with 3 bonds to W", "r²SCAN": 7.49, "r²SCAN+rVV10": 7.59, "PBEsol": 8.07, "RPBE": 6.99}, {"member": "4 in the cell, or 4.7 per nm²: O from atom 60, with 3 bonds to W", "r²SCAN": 7.44, "r²SCAN+rVV10": 7.54, "PBEsol": 8.01, "RPBE": 6.92}, {"member": "6 in the cell, or 7.1 per nm²: O from atom 60, with 3 bonds to W", "r²SCAN": 7.36, "r²SCAN+rVV10": 7.47, "PBEsol": 7.93, "RPBE": 6.82}, {"member": "9 in the cell, or 10.6 per nm²: O from atom 60, with 3 bonds to W", "r²SCAN": 7.08, "r²SCAN+rVV10": 7.2, "PBEsol": 7.66, "RPBE": 6.56}, {"member": "12 in the cell, or 14.2 per nm²: O from atom 60, with 3 bonds to W", "r²SCAN": 6.76, "r²SCAN+rVV10": 6.89, "PBEsol": 7.36, "RPBE": 6.24}, {"member": "18 in the cell, or 21.2 per nm²: O from atom 77, with 1 bond to W", "r²SCAN": 7.96, "r²SCAN+rVV10": 8.01, "PBEsol": 8.75, "RPBE": 7.81}, {"member": "24 in the cell, or 28.3 per nm²: O from atom 73, with 1 bond to W", "note": "Its own record lists doubts.", "r²SCAN": 7.58, "r²SCAN+rVV10": 7.65, "PBEsol": 8.22, "RPBE": 7.36}], "agreement": {"margin": 0.1, "all methods": {"on_each_member's_sign": {"agree": 8, "disagree": 0}, "on_each_pair's_order": {"agree": 23, "disagree": 0, "too_close_to_tell": 5}}, "r²SCAN+rVV10 against r²SCAN": {"on_each_member's_sign": {"agree": 8, "disagree": 0}, "on_each_pair's_order": {"agree": 23, "disagree": 0, "too_close_to_tell": 5}, "mean_difference": 0.0975, "mean_absolute_difference_as_percent_of_the_mean_size": 1.3, "mean_absolute_difference_in_changes_between_members_as_percent_of_their_mean_size": 7.3}, "PBEsol against r²SCAN": {"on_each_member's_sign": {"agree": 8, "disagree": 0}, "on_each_pair's_order": {"agree": 23, "disagree": 0, "too_close_to_tell": 5}, "mean_difference": 0.613, "mean_absolute_difference_as_percent_of_the_mean_size": 8.3, "mean_absolute_difference_in_changes_between_members_as_percent_of_their_mean_size": 17.3}, "RPBE against r²SCAN": {"on_each_member's_sign": {"agree": 8, "disagree": 0}, "on_each_pair's_order": {"agree": 23, "disagree": 0, "too_close_to_tell": 5}, "mean_difference": -0.436, "mean_absolute_difference_as_percent_of_the_mean_size": 5.9, "mean_absolute_difference_in_changes_between_members_as_percent_of_their_mean_size": 37.5}}}]}